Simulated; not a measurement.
{"formula": "RbNdW2O8", "space_group": "C2/c", "property": "electronic permittivity and Born charges", "method": {"name": "HSE06 perturbation theory, with the ions held, on the structure from r²SCAN", "program": "our DFT code", "known_error": "In our tests of HSE06 on 19 crystals without moments, the electronic permittivity was typically 2% from the measured one, and at worst 35% too low, but no tested crystal had 4f in the core."}, "notes": ["The indices and the reflectance, at normal incidence, hold well below the gap and above the vibrations, and the polarisability is by Clausius and Mossotti's relation. A single permittivity is a mean over directions, and the single index and the reflectance follow from the mean electronic permittivity. The principal indices are listed lowest first, and the birefringence is their spread.", "Tensors have x along a and y in the plane of a and b, and a Born tensor is that of the atom at its site's listed position, with a row for each direction of the field. An element's sites are numbered in the structure's order.", "The structure's stability wasn't tested in HSE06.", "The values leave out spin–orbit coupling.", "The remaining notes are on the crystal's structure and ground state.", "Nd is calculated as trivalent, with its 4f electrons held in the core, so their moment and levels are left out. Its PAW file is pslibrary's, regenerated with an added f projector that was set by agreement with VASP.", "The gap in r²SCAN is usually too narrow, but the 4f levels that are left out, above all Pr's and Tb's, can really lie inside a wide gap, and make the real one narrower still.", "The ground state's values with spin–orbit coupling are our DFT code's without it, plus the changes that VASP finds in r²SCAN, since our DFT code can't add it with our PAW files that hold 4f electrons in the core."], "caution": "Some of these results are doubtful; see the notes after them.", "structure": {"cell": {"a": 10.822, "b": 10.681, "c": 7.685, "beta": 130.58}, "sites": [["Rb", "4e", 0, 0.1974, 0.25], ["Nd", "4e", 0, 0.7729, 0.25], ["W", "8f", 0.1921, 0.4992, 0.7325], ["O", "8f", 0.0249, 0.3947, 0.9757], ["O", "8f", 0.132, 0.0751, 0.6926], ["O", "8f", 0.1869, 0.4302, 0.4366], ["O", "8f", 0.2326, 0.1563, 0.137]], "relaxed_in": "r²SCAN", "starting_structure": "a calculated one from the Materials Project"}, "values": {"electronic_permittivity": 3.83, "refractive_index": 1.96, "principal_refractive_indices": [1.934, 1.962, 1.975], "birefringence": 0.041, "reflectance_below_the_gap": 0.105, "electronic_polarisability_Å3_per_formula_unit": 19.5, "electronic_permittivity_tensor": [[3.88, 0, -0.03], [0, 3.74, 0], [-0.03, 0, 3.87]], "born_charges_e": [{"site": "Rb", "mean": 1.31, "tensor": [[1.2, 0, 0.09], [0, 1.48, 0], [0.11, 0, 1.24]]}, {"site": "Nd", "mean": 4.72, "tensor": [[4.48, 0, -0.13], [0, 5.45, 0], [-0.03, 0, 4.24]]}, {"site": "W", "mean": 5.74, "tensor": [[6.14, -0.19, -0.21], [0.46, 5.03, -0.5], [-0.2, -0.32, 6.04]]}, {"site": "O1", "mean": -2.39, "tensor": [[-1.86, 0.3, -0.72], [0.38, -2.35, -0.76], [-0.58, -0.81, -2.96]]}, {"site": "O2", "mean": -2.17, "tensor": [[-3.47, 1.54, -0.35], [1.49, -1.85, 0.23], [-0.43, 0.34, -1.19]]}, {"site": "O3", "mean": -1.99, "tensor": [[-2.29, -0.54, 1.55], [-0.28, -1.14, 0.3], [1.43, 0.56, -2.53]]}, {"site": "O4", "mean": -2.2, "tensor": [[-1.37, 0.24, -0.25], [0.04, -3.15, 1.21], [-0.27, 1.34, -2.09]]}]}, "ground_state": {"method": "r²SCAN", "program": "our DFT code", "energy_above_hull_meV_per_atom": 0, "magnetic_order_without_4f_moments": "none"}, "notes_on_the_results": {"notes": ["The field's k-mesh was a little too coarse. So HSE06's response is corrected by two thirds of the change that r²SCAN shows from that mesh to a converged one, since HSE06's electronic permittivity changed by about that share in our tests. Uncorrected, the mean electronic permittivity is 3.79."]}, "run_times": {"this_property": ["Our DFT code, HSE06 single point (24 atoms, 2×2×2 k-mesh): 54 s on 16 vCPUs (Intel Xeon).", "Our DFT code, HSE06 DFPT permittivity and Born charges with their ground state (24 atoms, 2×2×2 k-mesh): 14 min on 16 vCPUs (Intel Xeon).", "Our DFT code, r²SCAN DFPT permittivity and Born charges with their ground state, 2 runs (24 atoms): 1.9 min (2×2×2 k-mesh) and 3.4 min (3×3×3 k-mesh, 4×4×4 k-mesh for the field's response in a reduced basis) on 16 vCPUs.", "Together these used 5.4 vCPU-hours."]}}